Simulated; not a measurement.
{"formula": "PrHo3S6", "space_group": "P2_1/m", "property": "point defect", "of": {"defect": "Ho on Pr's site"}, "method": {"name": "HSE06 supercell at one k-point, with the atoms held where r²SCAN left them after a search in PBEsol, and corrected for its size, with the 4f electrons of Ho held in the core, as many as Ho³⁺ has", "program": "VASP 6.6.1, with our DFT code for the band gap and the permittivities, and pydefect 0.10.1 for the correction", "known_error": "This sort of defect wasn't checked systematically, but donors' levels deeper than 0.1 eV were 0.3 eV from measured ones on average, and anion vacancies' 0.5 eV; any level at which the 4f shell of Ho gains or loses an electron is missing, and so is any charge that needs one."}, "notes": ["Charges from +2 to −2 were calculated, in a supercell of 60 atoms whose images lie 11.0 Å apart. There, at one mean-value k-point, away from Γ, VASP relaxed 16 defect structures with PBEsol, and then, with r²SCAN, the best at each charge that the defect held. A relaxation stops, often at its first step in the second functional, once it is predicted to gain under 4 meV more in the first or 8 meV in the second, and that gain is counted. One that runs out of steps may have up to 50 meV left. The size correction (after Kumagai and Oba) uses a static permittivity of 14.3 to 17.0 by axis.", "VASP then ran HSE06 on three of the defect's structures and on the perfect cell, with the atoms held. Those are the states that were stable in r²SCAN or might become so, and the hybrid hasn't tested any other charge. The valence-band top is the perfect cell's highest level, moved by r²SCAN's step from its k-point to the true top, and the gap of 1.8 eV is HSE06's by our DFT code. The 4f electrons of Pr and Ho are held in the core, so any band edge, level or trapping that they would bring is left out.", "An electron that might trap itself beside it wasn't sought. This Ho has no valence electron left to give once the defect's charge is 0, so at +2 the further holes are on the host's atoms. Only the nearest neighbours are listed, so longer bonds may be left out.", "The remaining notes are on the crystal's structure and ground state.", "Pr and Ho are calculated as trivalent, with their 4f electrons held in the core, so those moments and levels are left out. Their PAW files are pslibrary's, regenerated with an added f projector that was set by agreement with VASP.", "The gap in r²SCAN is typically 20 to 30% too narrow, by our tests."], "caution": "Some of these results are doubtful; see the notes after them.", "structure": {"cell": {"a": 11.043, "b": 3.979, "c": 11.321, "beta": 108.8}, "sites": [["Pr", "2e", 0.0497, 0.25, 0.1954], ["Ho", "2e", 0.1615, 0.25, 0.5871], ["Ho", "2e", 0.4421, 0.25, 0.3328], ["Ho", "2e", 0.6797, 0.25, 0.0019], ["S", "2e", 0.1195, 0.25, 0.9635], ["S", "2e", 0.3943, 0.25, 0.558], ["S", "2e", 0.4778, 0.25, 0.1115], ["S", "2e", 0.7332, 0.25, 0.7715], ["S", "2e", 0.8024, 0.25, 0.2514], ["S", "2e", 0.918, 0.25, 0.5928]], "relaxed_in": "r²SCAN", "starting_structure": "a calculated one from the Materials Project"}, "values": {"host_band_gap_eV": 1.79, "stable_charges": [2, 0], "transition_levels": [{"charges": "+2/0", "above_valence_band_eV": 0.16, "below_conduction_band_eV": 1.63}]}, "ground_state": {"method": "r²SCAN", "program": "our DFT code", "energy_above_hull_meV_per_atom": 0, "magnetic_order_without_4f_moments": "none"}, "notes_on_the_results": {"notes": ["As the Fermi level rises through the gap, the defect's charge goes from +2 to 0. (+2/0) lies 0.16 eV above the valence-band top and 1.63 eV below the conduction-band bottom. It takes more than one electron at once (negative U), and there the charge +1 lies 0.37 eV higher. No negative state was found to be stable in the gap.", "Counting from the valence-band top, the study from r²SCAN's energies, in the same gap, has (+2/0) at 0.06 eV.", "At a charge of 0, it has 8 S at 2.79 to 3.06 Å, where Pr had 8 S at 2.92 to 3.05 Å. At a charge of +2, it has 8 S at 2.70 to 3.16 Å, where Pr had 8 S at 2.92 to 3.05 Å, and lies 0.4 Å off the site, and 2 S atoms have moved 0.7 to 0.8 Å off their sites, and two S have formed a bond of 2.12 Å.", "That near the valence-band top, and at so high a charge, (+2/0) may not lie in the gap at all, given the error of the correction for the cell's size."]}, "run_times": {"this_property": ["Our DFT code, r²SCAN single point (20 atoms, 20 k-points): 22 s on 4 vCPUs (Intel Xeon).", "Our DFT code, HSE06 single point (20 atoms, 36 k-points): 8.8 min on 32 vCPUs (Intel Xeon).", "Our DFT code, r²SCAN single point with band energies (20 atoms, 48 k-points, bands at 4 k-points): 11 s on 16 vCPUs (Intel Xeon).", "Our DFT code, r²SCAN DFPT Γ-point phonons, permittivity and Born charges with their ground state (20 atoms, 48 k-points, 336-point k-mesh for the field's response in a reduced basis): 14 min on 16 vCPUs (AMD EPYC).", "pydefect, finite-size charge corrections, 24 runs: 2 to 4 s each on 4 vCPUs (AMD EPYC), summing to 61 s.", "Its runs, timed or not, include those on the perfect crystal, and the semilocal search for the defect's structures."]}}